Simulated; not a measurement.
{"formula": "AgAuS2", "space_group": "P2_1/c", "property": "Mössbauer parameters", "of": {"nucleus": "197Au"}, "method": {"name": "r²SCAN", "program": "dft", "known_error": "Those of linear gold(I) were 11 to 38% too small, and those of square-planar gold(III) up to 1.9 mm/s off, most of all where the measured one is near zero."}, "notes": ["Spin–orbit coupling is left out, which can move the gradients at and beside Au. In our tests it moved some heavy elements' by next to nothing, and Bi's in Bi₂Se₃ by over half.", "The remaining notes are on the crystal's structure and ground state.", "r²SCAN puts Cu's and Ag's filled d levels too high, so such a compound's gap is typically 0.6 to 1.1 eV too narrow, and can close."], "values": {"sites": {"Au": {"isomer_shift_mm_per_s": null, "quadrupole_splitting_mm_per_s": 2.69, "Vzz_1e21_V_per_m2": 25.0, "asymmetry": 0.29, "Vzz_axis": "at 88° to its shortest bond (to S)"}}}, "structure": {"cell": {"a": 6.17, "b": 8.838, "c": 6.444, "beta": 109.27}, "sites": [["Ag", "4e", 0.2166, 0.1134, -0.0016], ["Au", "4e", 0.2803, 0.6333, 0.979], ["S", "4e", 0.0589, 0.6955, 0.2105], ["S", "4e", 0.4965, 0.0467, 0.7359]], "relaxed_in": "r²SCAN", "starting_structure": "a guess, made by putting other elements into another crystal's structure, and relaxing or resizing it with learned potentials"}, "ground_state": {"method": "r²SCAN", "program": "dft", "energy_above_hull_meV_per_atom": 0, "magnetic_order": "none"}, "notes_on_the_results": {"notes": ["The parameters are for atoms at rest. Velocities are for the γ ray of 77.3 keV. The splitting has the sign of eQVzz, for the ground level's tabulated quadrupole moment Q of +547 mb (Stone, IAEA, INDC(NDS)-0833, 2021).", "At Au the isomer shift comes out as +2.10 mm/s.", "By Löwdin's projections in the DFT code, Au's d orbitals hold 9.38 electrons, and dxy + dx²−y² − (dxz + dyz)/2 − dz² is −0.43, with z along the axis of Vzz. These counts move charge from anions to cations, so they compare only between sites with like neighbours, and to about 0.03 electron. A positive imbalance makes Vzz more positive, but uneven p orbitals, which aren't counted, often outweigh it.", "The isomer shift is against a source in Pt, from the density at the nucleus by a straight line that is fitted to the measured shifts of 12 sites. It misses those by nearly a fifth of their range, so the shift isn't given as a value."]}, "run_times": {"this_property": ["r²SCAN single point with electric field gradients (16 atoms, 120 k-points): 53 s on 4 vCPUs (Intel Xeon).", "r²SCAN single point (16 atoms, 120 k-points): 14 s on 16 vCPUs (AMD EPYC).", "Together these used 7.3 vCPU-minutes."]}}